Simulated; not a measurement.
{"formula": "CsAlH2", "space_group": "Cmcm", "property": "refractive index and optical absorption", "method": {"name": "r²SCAN by independent particles, moved to HSE06's gap, without excitons, local fields, phonons or spin–orbit coupling", "program": "dft", "known_error": "In our tests on 54 crystals with direct gaps over 1.2 eV, it missed the refractive index measured below the gap by 3% on average, while Abbe numbers were about a quarter too high, and absorption near the edge was often only half the measured."}, "notes": ["Local fields would lower the index and the absorption most for light polarised perpendicular to its layers. In our tests on four layered semiconductors, that index less the one within the layers was 0.2 to 0.6 too high, so a large birefringence may be half the real one, and a small one many times too small or of the wrong sign.", "The onsets share the error of HSE06's gap. In our tests on 150 semiconductors to which it gave 1 to 4 eV, HSE06 missed the measured gap by 0.3 eV on average, and was up to about 1 eV too narrow in ionic ones."], "values": {"refractive_index_at_long_wavelengths": 2.2, "electronic_permittivity": 4.98, "refractive_index_at_589_nm": 2.29, "refractive_index_at_589_nm_by_polarisation": {"along a": 2.05, "along b": 2.07, "along c": 2.74}, "birefringence_at_long_wavelengths": 0.8, "birefringence_at_589_nm": 0.693, "abbe_number": null, "onset_of_direct_absorption_at_1_per_μm_eV": 1.4, "onset_above_band_gap_eV": 0.01, "onset_of_direct_absorption_at_10_per_μm_eV": 1.67, "direct_absorption_at_589_nm_per_μm": 12, "efficiency_of_an_ideal_solar_cell_0.5_μm_thick_by_direct_absorption_percent": 32.8}, "structure": {"cell": {"a": 6.087, "b": 12.906, "c": 4.869}, "sites": [["Cs", "4c", 0, 0.1478, 0.25], ["Al", "4c", 0, 0.4527, 0.25], ["H", "8g", 0.2094, 0.3688, 0.25]], "relaxed_in": "r²SCAN", "starting_structure": "a calculated one from the Open Quantum Materials Database"}, "ground_state": {"method": "r²SCAN", "program": "dft", "energy_above_hull_meV_per_atom": 2, "magnetic_order": "none"}, "notes_on_the_results": {"notes": ["Every transition is moved up by 0.35 eV, which makes the least direct gap 1.39 eV, as in HSE06. That is also its band gap.", "The transition across r²SCAN's least direct gap, at Γ, is allowed: its Kane energy 2|p|²/m is 2.34 eV, as a mean over polarisations (0.00 along a, 0.00 along b and 7.0 along c).", "Some polarisation reaches 1 per μm at 1.39 eV, and at 3.43 eV all of them do, a spread of 2.04 eV. By axis, it is first reached at 3.43 eV along a, 3.12 eV along b and 1.39 eV along c.", "Up to 8 eV, the mean ε₂, smoothed by 0.1 eV, has peaks of 3.8 at 1.7 eV, 3.7 at 2.4 eV, 5.8 at 4.2 eV and 3.9 at 5.8 eV.", "Light of 589 nm lies above the direct gap, so the index there is the real part of a complex one, which we haven't tested and which can change fast with the wavelength. The mean index doesn't rise from 656 nm to 486, where it is 2.33 and 1.95, so it has no Abbe number.", "The mean indices, the absorption, its onsets and the efficiency are from n and k averaged over the three principal polarisations, whose permittivities are the eigenvalues of the complex tensor. The electronic permittivity is the mean of those eigenvalues in the static limit, and so needn't be the mean index squared. At 589 nm the three polarisations have indices of 2.05, 2.07 and 2.74, and coefficients 4πk/λ of 0.21, 0.07 and 37 per μm. Where the polarisations differ much, a real film or powder can be far from their mean, depending on its grains' size and orientation.", "Sunlight (AM1.5G) offers 33.3 mA/cm² above the band gap of 1.39 eV, of which a film 500 nm thick on a mirror, with no reflection at its front, absorbs 32.6. With only the radiative loss of a perfect absorber with that gap, a film's efficiency would be 32.8%.", "The remaining notes are on the crystal's structure and ground state.", "At its size, the gap in r²SCAN is typically 20 to 40% too narrow, by our tests, and can be under half the real one."]}, "run_times": {"this_property": ["HSE06 single point with band energies (8 atoms, 90 k-points, bands at 3 k-points): 9 s on 16 vCPUs (Intel Xeon).", "r²SCAN single point with independent-particle optics (8 atoms, 90 k-points, 50 bands, k·p interpolation between the k-points): 26 s on 4 vCPUs (Intel Xeon).", "r²SCAN single point with independent-particle optics (8 atoms, 90 k-points, 1 k-point for the optics, 13 empty bands): 5 s on 4 vCPUs (Intel Xeon).", "Together these used 4.5 vCPU-minutes."]}}